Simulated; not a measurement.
{"formula": "K2MnV4O12", "space_group": "P2_1/c", "property": "magnetic ordering temperature, exchange couplings and magnons", "method": {"name": "r²SCAN+U (U = 1.7 eV on Mn and 1 eV on V) fit to collinear orders' energies, with a classical Monte Carlo", "program": "The DFT code and UppASD 6.0.2", "known_error": "On oxides and fluorides with a U it was mostly too low, and came within a quarter of the measured ordering temperature for 7 of 9 in our first test but only 1 of 11 in a second, where it gave 0.1 to 2 times the measured one, and it was far too high for a ferromagnetic iodide."}, "notes": ["These values belong to the calculated collinear order, which may well not be the real one, and another order would have others.", "The couplings are from the energies of collinear orders, with the relaxed crystal held. 15 runs were made, in cells of up to 76 atoms. The k-meshes have 8 to 16 points.", "The Curie–Weiss temperature is much rougher than an ordering temperature, and can have the wrong sign where couplings compete.", "A coupling's neighbours are the number of such pairs that an atom of its first site has, on average.", "With the same couplings, quantum spins S would have mean-field and Curie–Weiss temperatures (S + 1)/S times as large as these classical ones.", "With a U the couplings and magnons may still be too strong. Classical spins order too low, which can hide that in the temperature.", "The remaining notes are on the crystal's structure and ground state.", "In our tests on oxides of divalent Mn or Ni, the gap in r²SCAN with a U was mostly too narrow, by up to 1.8 eV.", "r²SCAN+U can choose the wrong magnetic order, or give one to a crystal that really has none."], "caution": "Some of these results are doubtful; see the notes after them.", "structure": {"cell": {"a": 8.234, "b": 9.211, "c": 9.664, "beta": 123.28}, "sites": [["K", "4e", 0.2659, 0.2033, 0.4033], ["Mn", "2a", 0, 0, 0], ["V", "4e", 0.214, 0.7165, 0.8772], ["V", "4e", 0.4635, 0.5569, 0.2588], ["O", "4e", 0.0618, 0.622, 0.7088], ["O", "4e", 0.0792, 0.6783, 0.4132], ["O", "4e", 0.2964, 0.0757, 0.1361], ["O", "4e", 0.3621, 0.5929, 0.0419], ["O", "4e", 0.3702, 0.6793, 0.3429], ["O", "4e", 0.4077, 0.1095, 0.7705]], "relaxed_in": "r²SCAN+U (U = 1.7 eV on Mn and 1 eV on V)", "starting_structure": "a measured one from the Crystallography Open Database"}, "values": {"curie_temperature_K": null, "mean_field_temperature_K": 9.6, "curie_weiss_temperature_K": 9.6, "model_keeps_the_order": null, "magnon_bandwidth_meV": null, "mean_spins_with_what_they_induce_μB": {"Mn": 5.0}, "chief_couplings": [{"pair": "Mn–Mn", "distance_Å": 6.68, "neighbours": 4, "J_meV": 0.62}, {"pair": "Mn–Mn", "distance_Å": 8.23, "neighbours": 2, "J_meV": 0.01}, {"pair": "Mn–Mn", "distance_Å": 8.29, "neighbours": 4, "J_meV": -0.01}, {"pair": "Mn–Mn", "distance_Å": 8.59, "neighbours": 2, "J_meV": 0.01}]}, "ground_state": {"method": "r²SCAN+U", "program": "dft", "energy_above_hull_meV_per_atom": 0, "magnetic_order": "ferromagnetic", "kind_of_order_is_decided_in_this_method": false}, "notes_on_the_results": {"notes": ["They are fitted to E = −Σ J e·e over pairs of unit vectors, so a positive J favours parallel spins. There are 5 couplings, out to 9.2 Å, which take in those of longer bonds. Of the couplings, 1 is too small to tell from none, and taken as none. The fit misses the energies by 0.00 meV per spin, where those energies span 2.5 meV per spin.", "All of one atom's couplings add up to: Mn +2.48 meV.", "Cooled in UppASD, the model ends in another collinear order, under 0.01 meV per spin below this order. That gain is 0.2% of the cooled state's energy. In that state the Mn–Mn pairs at 8.23 Å that are parallel in this order have a mean cosine of −1.00, and the Mn–Mn pairs at 8.29 Å that are parallel in this order have a mean cosine of −1.00. The gain is under twice what the fit misses its own energies by, so it doesn't show which state is really lower.", "In a classical Monte Carlo (UppASD) the cooled state orders at 4.4 K, against 9.6 K in mean field. Since that state isn't the collinear order that was calculated, only the mean-field figure, which is nearly the same for both, is given as a value. In one direction its order has next to no stiffness, since its layers or chains are hardly coupled or since couplings cancel, and a lone layer or chain of such spins never quite orders. So the Monte Carlo's figure is only an estimate: the temperature at which the order spreads across the finite sample that was simulated, or across one of its layers. Whether and where the real crystal orders would depend on its anisotropy and on quantum fluctuations, which are left out.", "The remaining notes are on the crystal's structure and ground state.", "The magnetic order is undecided, since the lowest states are too close to rank with confidence.", "The gap depends on the order: in r²SCAN+U and on the same k-points, another state, with opposed spins and no net moment, has a gap that is 0.07 eV wider."]}, "run_times": {"this_property": ["r²SCAN+U single point, 15 runs (spin-polarised): from 12 s (38 atoms, 16 k-points) to 48 s (76 atoms, 12 k-points) on 16 vCPUs (AMD EPYC), summing to 7.5 min.", "UppASD, classical Heisenberg Monte Carlo temperature scan with the model's ground state (2 spins and 12 couplings per cell, supercells of some thousands of spins): 51 s on 16 vCPUs (AMD EPYC).", "Together these used 2.2 vCPU-hours."]}}